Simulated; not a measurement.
{"fragment": "Rh(CH2CHCH2)(CO)2", "formula": "RhC5H5O2", "covered_by": "CH2CHCH2*, 2 in the cell, or 2.0 a nm²", "face": "Rh(111)", "about": "Part of a network of reactions for the thermal atomic layer deposition of Rh on itself. The slab was cut from the crystal at rev-vdW-DF2's lattice (a = 3.811 Å), and is 6.6 Å thick, with its lowest 50% of atoms held. In rev-vdW-DF2's tests of this slab with Cl, CO and an adatom, a finer k-mesh than the energies' moved an energy of adsorption by up to 0.01 eV (0.6%), a wider cell (where the site was the same) by 0.04 eV (2.1%), and more held layers by 0.06 eV (3.0%), where the percentages are of those energies' mean size. The clean slab has no moment in rev-vdW-DF2, but r²SCAN+rVV10 has a magnetic state that is 3 meV an atom lower, which isn't used.", "method": "Plane-wave PAW DFT in our DFT code. rev-vdW-DF2 made the structures and vibrations, from starts that learned potentials proposed, and r²SCAN+rVV10, optB88-vdW and RPBE are single points on those structures. optB88-vdW is close kin to rev-vdW-DF2, so their agreement shows little. RPBE has no dispersion, so it binds large fragments too weakly, to the slab and to each other. A star marks what is adsorbed. Energies are electronic, with no zero-point energy unless they say so. PET-MAD ran with D3 dispersion. The slab is Rh64, with its lowest 32 atoms held, in a cell of 1.01 nm² by 25 Å, with a dipole correction. Its k-mesh is 2×2 shifted for structures and 3×3 shifted for energies, which are extrapolated from a Gaussian smearing of 0.2 eV. Each energy had a search for lower electronic states. rev-vdW-DF2's also tested for a magnet, and the other methods have spin only where it found one. In a bond or a structure the slab's atoms are marked (s) and the layer's (l), and z is from the slab's highest atom under the layer alone. Atoms count as bonded within 1.22 times the sum of their covalent radii plus 0.1 Å, and hollows of different stacking aren't told apart. Wavenumbers are with the slab held still, so by the reduced mass the stretch of a bond to one of its atoms is too low, by up to about half where that atom is much the lighter. The layer is held still too, so the stretch of a heavy atom's bond to one of its light atoms can be several times too low. The layer's copies are spectators, and whatever the equation names is added to them. Every structure has that same count, which stay whole on the slab but are arranged anew, and its energy is taken against the layer alone, as its own search arranged it, which needn't be the lowest way. What is added can squeeze the spectators into the rest of a small cell, which can cost more than on a wide face at this coverage. Only a metal atom that is added, bare or in a complex, may bond to spectators, and not if one of its ligands is their like. Any other bond to one counts as another species, and so as another step. Whether such a layer would form, or last at a process's temperature, isn't tested here.", "the_layer_alone_in_rev-vdW-DF2": {"copies_by_their_bonds": {"C to 1 Rh (×3)": 2}}, "known_errors": ["Against 9 binding energies of H, O and small molecules on Ru, Rh and Ir, derived from measurements, the mean absolute error was 0.33 eV (29% of the mean size) in rev-vdW-DF2, 0.49 (43%) in r²SCAN+rVV10, 0.33 (29%) in optB88-vdW and 0.29 (25%) in RPBE. In rev-vdW-DF2, all of them were too strong. RPBE's error is mostly that of NH₃ and two alkanes, which it binds too weakly or not at all. In rev-vdW-DF2, 7 differences between them of over 0.2 eV (0.61 on average) were 25% off, and 100% had the right sign. So rev-vdW-DF2 missed our pass mark (0.2 eV and 25%, with differences under 50% off and 85% right in sign). Trends between faces are barely tested. No measured case had a halogen, a precursor or a large ligand, or was on Mo or a compound.", "In all 26 whole reactions that were checked against tabulated enthalpies (of metal halides, carbonyls and RuO₄), all four methods put the way from the gaseous precursor to the film too far uphill, by a mean 1.6 to 1.9 eV a molecule (47% to 57% of the mean size). Their spread doesn't show this error, and how it's shared among the steps is unknown.", "That check is of clean faces. Among spectators only two values were checked, water's binding among O on Ru and CO's barrier to burning among O on Rh (with 0.44 of a layer, against the measured 0.5), and the mean absolute error was 0.18 eV (20% of the mean size) in rev-vdW-DF2, 0.33 (37%) in r²SCAN+rVV10, 0.18 (21%) in optB88-vdW and 0.27 (30%) in RPBE. These are too few for a pass.", "A lower arrangement may exist. A fragment that is no step's reactant has seldom had such a start.", "Of 161 random states and tops on covered faces, a search twice as long from another seed found one lower by over 0.1 eV for 29 (18%), by 1.12 eV at most, and only a higher one for 25. It found one for 1 of the 2 that had none.", "In 14 random cases with no spin in the narrower cells, VASP's r²SCAN+rVV10 gave the saddles' heights over their two ends within 0.008 eV of this program's on average (1.0% of their mean size), and 0.04 eV at worst."], "search": "The learned potential PET-MAD relaxed 56 starts, and then 32 changes to the lowest. The starts brought the free molecule down onto the layer or into a hole in it, or took its poses from the clean face, so a lower form may lie behind a barrier. Some were set aside, as it broke up (4 starts). Another learned potential relaxed the lowest again. DFT relaxed 4 of the proposed structures.", "reaction": "Rh(CH2CHCH2)(CO)2(g) → Rh(CH2CHCH2)(CO)2*", "its_energy_eV": {"covered": {"rev-vdW-DF2": -3.21, "r²SCAN+rVV10": -3.72, "optB88-vdW": -3.24, "RPBE": -1.22, "range": "2.50 eV, 88% of their mean size (0.51 eV without RPBE)", "signs": "agree"}, "clean": {"rev-vdW-DF2": -3.27, "r²SCAN+rVV10": -3.78, "optB88-vdW": -3.25, "RPBE": -1.63}}, "rise_from_the_clean_face_eV": {"rev-vdW-DF2": 0.06, "r²SCAN+rVV10": 0.06, "optB88-vdW": 0.01, "RPBE": 0.41, "range": "0.40 eV, 296% of their mean size (0.05 eV without RPBE)", "signs": "too near zero to tell"}, "entrance": "PET-MAD pressed the molecule through the layer onto the slab and lifted it off in several ways, and DFT relaxed only the highest point of the lowest one or two, with the height of its centre held and springs that keep its bonds from stretching far, which can raise it. A point whose layer then moved by over 0.8 Å is passed over, so the easiest way in may be lower. It lay 3.1 Å from the slab, and at -0.46 eV against the free molecule in rev-vdW-DF2. So no clear barrier over the gas was seen, but the potential may hide one further in.", "in_rev-vdW-DF2": {"bonded": "Rh to 3 Rh; C to 1 Rh (×2)", "bonded_on_the_clean_face": "Rh to 3 Rh; C to 1 Rh (×2)", "bonds_to_the_slab_Å": {"Rh1–Rh(s)": [2.57, 2.69, 2.72], "C10–Rh(s)": [1.9], "C12–Rh(s)": [1.91]}, "own_bonds_Å": {"Rh1–C2": 2.19, "Rh1–C5": 2.13, "C2–C5": 1.41, "Rh1–C7": 2.19, "C5–C7": 1.42, "Rh1–C10": 2.1, "C10–O11": 1.19, "Rh1–C12": 2.1, "C12–O13": 1.19}, "bader_charge_e": -0.3, "bader_charges_e": {"Rh1": 0.36, "C2": -0.11, "C5": -0.06, "C7": -0.11, "C10": 0.81, "O11": -1.12, "C12": 0.8, "O13": -1.12}, "work_function_eV": {"the_layer_alone": 4.41, "with_it": 4.37}, "wavenumbers_cm-1": "46 63 77 90 102 112 126 169 219 231 332 343 347 382 389 416 442 449 463 495 719 728 886 900 912 944 1002 1197 1207 1376 1451 1481 1762 1782 3029 3032 3046 3120 3124", "to_the_nearest_spectators_Å": ["H4–H(l) 2.28", "O11–H(l) 2.29"], "structure_Å": "Rh1 0.00 0.00 2.05; C2 1.34 -0.66 3.65; H3 0.62 -0.98 4.41; H4 2.12 -1.38 3.40; C5 1.53 0.71 3.36; H6 2.42 1.02 2.81; C7 0.43 1.60 3.47; H8 0.53 2.61 3.08; H9 -0.33 1.45 4.24; C10 -1.96 0.76 1.89; O11 -2.65 0.97 2.82; C12 -0.72 -1.97 1.89; O13 -1.21 -2.56 2.80; Rh(s) -0.29 -1.82 0.04; Rh(s) -1.66 0.59 0.02; Rh(s) 1.11 0.57 -0.20; H(l) 3.93 -2.34 2.38; H(l) -4.70 1.89 2.34"}, "run_times": ["a search for a fragment's layers with the learned potential PET-MAD (136 atoms): 3,012 s on 16 vCPUs (AMD EPYC).", "anneals by molecular dynamics, and relaxations with a learned potential, and not DFT (80 atoms): 85 s on one shared H100.", "relaxations with a learned potential, and not DFT, 2 runs (80 to 93 atoms): 1 to 2 s each on one shared H100.", "rev-vdW-DF2 relaxation of a slab in our DFT code, 9 runs (80 to 93 atoms): 67 to 1,186 s each on 16 vCPUs (AMD EPYC, Intel Xeon).", "rev-vdW-DF2 single point on a slab in our DFT code, with a search for lower electronic states, 6 runs (80 to 93 atoms): 85 to 785 s each on 16 vCPUs (AMD EPYC, Intel Xeon).", "a search for a fragment's poses with the learned potential PET-MAD (77 atoms): 1,433 s on 16 vCPUs (AMD EPYC).", "a search for a fragment's poses among spectators with the learned potential PET-MAD (93 atoms): 1,011 s on 16 vCPUs (AMD EPYC).", "r²SCAN+rVV10 single point on a slab in our DFT code, with a search for lower electronic states, 4 runs (80 to 93 atoms): 144 to 551 s each on 16 vCPUs (AMD EPYC, Intel Xeon).", "optB88-vdW single point on a slab in our DFT code, with a search for lower electronic states, 4 runs (80 to 93 atoms): 50 to 96 s each on 16 vCPUs (AMD EPYC, Intel Xeon).", "RPBE single point on a slab in our DFT code, with a search for lower electronic states, 4 runs (80 to 93 atoms): 31 to 186 s each on 16 vCPUs (AMD EPYC, Intel Xeon).", "rev-vdW-DF2 force constants of an adsorbate by finite differences in our DFT code, 3 runs (93 atoms): 390 to 1,315 s each on 16 vCPUs (AMD EPYC, Intel Xeon).", "rev-vdW-DF2 relaxation with a molecule's height held in our DFT code, with the learned potential PET-MAD choosing the steps, 2 runs (93 atoms): 232 to 464 s each on 16 vCPUs (AMD EPYC)."]}